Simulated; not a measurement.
{"formula": "(ClO2)GeF5", "space_group": "C222_1", "property": "electric field gradients and quadrupole couplings", "method": {"name": "r²SCAN+rVV10", "program": "dft", "known_error": "In our tests on 74 crystals, 83 quadrupole couplings of various elements lay typically 10% from the measured ones, and within 25% four times in five, though small ones can be far off."}, "notes": ["The gradients are for atoms at rest. Vzz is the tensor's principal value of largest size. A coupling is the size of eQVzz/h, for the isotope's tabulated quadrupole moment Q (Stone, IAEA, INDC(NDS)-0833, 2021). A site's number counts its element's sites in the structure's order.", "The remaining notes are on the crystal's structure and ground state.", "The gap of a halide in r²SCAN+rVV10 is typically 25 to 35% too narrow, by our tests."], "values": {"sites": {"Ge": {"Vzz_1e21_V_per_m2": -10.9, "asymmetry": 0.22, "isotope": "73Ge", "quadrupole_coupling_size_MHz": 51.8, "highest_NQR_line_MHz": 8.6}, "Cl1": {"Vzz_1e21_V_per_m2": -18.7, "asymmetry": 0.25, "Vzz_axis": "along b", "isotope": "35Cl", "quadrupole_coupling_size_MHz": 37.0, "highest_NQR_line_MHz": 18.7}, "Cl2": {"Vzz_1e21_V_per_m2": -18.3, "asymmetry": 0.32, "Vzz_axis": "along b", "isotope": "35Cl", "quadrupole_coupling_size_MHz": 36.2, "highest_NQR_line_MHz": 18.4}, "O1": {"Vzz_1e21_V_per_m2": -16.2, "asymmetry": 0.28, "isotope": "17O", "quadrupole_coupling_size_MHz": 10.0, "highest_NQR_line_MHz": 2.96}, "O2": {"Vzz_1e21_V_per_m2": -15.7, "asymmetry": 0.3, "isotope": "17O", "quadrupole_coupling_size_MHz": 9.71, "highest_NQR_line_MHz": 2.86}, "F1": {"Vzz_1e21_V_per_m2": 16.4, "asymmetry": 0.27}, "F2": {"Vzz_1e21_V_per_m2": 17.6, "asymmetry": 0.2}, "F3": {"Vzz_1e21_V_per_m2": 15.7, "asymmetry": 0.1}, "F4": {"Vzz_1e21_V_per_m2": 13.6, "asymmetry": 0.35}, "F5": {"Vzz_1e21_V_per_m2": 16.0, "asymmetry": 0.08}, "F6": {"Vzz_1e21_V_per_m2": 14.2, "asymmetry": 0.23}}}, "structure": {"cell": {"a": 7.408, "b": 14.515, "c": 8.811}, "sites": [["Ge", "8c", 0.1153, 0.1155, 0.433], ["Cl", "4b", 0, 0.3879, 0.25], ["Cl", "4b", 0, 0.725, 0.25], ["O", "8c", 0.0693, 0.3244, 0.6249], ["O", "8c", 0.0928, 0.4369, 0.3643], ["F", "4a", 0.9755, 0, 0], ["F", "4b", 0, 0.0805, 0.25], ["F", "8c", 0.087, 0.1622, 0.0026], ["F", "8c", 0.1844, 0.2213, 0.3472], ["F", "8c", 0.1952, 0.4429, 0.8667], ["F", "8c", 0.2211, 0.1394, 0.6131]], "relaxed_in": "r²SCAN+rVV10", "starting_structure": "a calculated one from the Materials Project"}, "ground_state": {"method": "r²SCAN+rVV10", "program": "dft", "energy_above_hull_meV_per_atom": 0, "magnetic_order": "none"}, "notes_on_the_results": {"notes": ["By Löwdin's projections, Cl1's p orbital along the axis of Vzz holds 1.28 electrons, and the two across it 1.03 each on average; Cl2's p orbital along the axis of Vzz holds 1.28 electrons, and the two across it 1.03 each on average. These counts move charge from anions to cations, so they compare only between sites with like neighbours, and to about 0.03 electron. In our tests such counts followed large changes of a gradient, but not always those of about 10%."]}, "run_times": {"this_property": ["r²SCAN+rVV10 single point with electric field gradients (36 atoms, 90 k-points): 31 s on 16 vCPUs (AMD EPYC).", "r²SCAN+rVV10 single point (36 atoms, 90 k-points): 37 s on 16 vCPUs (AMD EPYC).", "Together these used 18 vCPU-minutes."]}}